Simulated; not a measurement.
{"formula": "TbInO3", "space_group": "P6_3cm", "property": "relaxed structure and ground state", "method": {"name": "HSEsol", "program": "our DFT code", "in_general": "The crystal is relaxed with density functional theory in our DFT code, a plane-wave PAW code, using HSEsol, a hybrid of PBEsol with a quarter of exact exchange at short range, with spin. DFT starts from a learned potential's guess (PET-MAD or PET-OMat) where that lies near the starting structure, and from the starting structure too where the guess goes far. A few collinear magnetic orders are tried wherever a moment survives, and the relaxation keeps the starting symmetry unless such an order lowers it. All this is at 0 K, for perfectly ordered crystals, without zero-point energy, spin–orbit coupling, a Hubbard U or long-range dispersion forces. Here r²SCAN relaxes each crystal first and searches its magnetic orders. HSEsol then relaxes it again on a coarser k-mesh, and its energy is corrected to the usual mesh by the change that r²SCAN shows between the two. In HSE06, where we tested it, that leaves an error of about 2 meV per atom in an insulator, and up to 20 in a metal. Where both functionals give a crystal no moments and a gap of over 0.15 eV, and r²SCAN shows that the coarser mesh displaces its structure, that is corrected in the same way.", "caveats": ["Holding 4f in the core can leave false steps in formation energy against La and Lu, which keep it in the valence. We haven't measured them in HSEsol. A frozen 4f shell overstates the lanthanides' contraction. In our r²SCAN tests against measured cells, insulators' volumes were typically 2% too large with Pr or Nd and 1 to 2% too small with Dy to Tm, against 0.5% too large with Y, La or Lu.", "Tb's filled 4f level can really lie above the anions' bands, and narrow the gap greatly. Tb₂O₃'s measured optical gap is 3.8 eV (quoted by Gillen et al., arXiv:1208.0503), while in our test HSE06 gave 5.1 with that shell frozen.", "HSEsol keeps HSE06's screening length, which HSE06's authors chose partly by its agreement with 13 solids' measured band gaps, and this crystal may have been among them.", "Our PAW files hold the 4f electrons of Tb in the core, as those of a trivalent ion, so its 4f moments and levels are left out unless a method treats that shell by name."]}, "notes": ["Tb is calculated as trivalent, with its 4f electrons held in the core, so their moment and levels are left out. Its PAW file is pslibrary's, regenerated by Quantum ESPRESSO 7.5's atomic code with an added f projector that was set by agreement with VASP."], "structure": {"cell": {"a": 6.257, "c": 12.161}, "sites": [["Tb", "2a", 0, 0, 0], ["Tb", "4b", "1/3", "2/3", 0.0374], ["In", "6c", 0.3335, 0, 0.2712], ["O", "2a", 0, 0, 0.3022], ["O", "4b", "1/3", "2/3", 0.2435], ["O", "6c", 0.3058, 0, 0.1005], ["O", "6c", 0.3619, 0, 0.4402]], "relaxed_in": "HSEsol", "starting_structure": "a measured one from the Crystallography Open Database", "before_relaxation": {"space_group": "P6_3cm", "cell": {"a": 6.309, "c": 12.307}, "sites": [["Tb", "2a", 0, 0, 0], ["Tb", "4b", "1/3", "2/3", 0.0321], ["In", "6c", 0.334, 0, 0.2688], ["O", "2a", 0, 0, 0.3], ["O", "4b", "1/3", "2/3", 0.246], ["O", "6c", 0.317, 0, 0.1001], ["O", "6c", 0.3654, 0, 0.4367]]}}, "values": {"volume_Å3_per_atom": 13.75, "density_g_per_cm3": 7.77, "formation_energy_eV_per_atom": -2.75, "band_gap_eV": 3.56, "least_direct_gap_eV": 3.83, "magnetic_order_without_4f_moments": "none"}, "measured": ["Measured at an unlisted temperature: a = 6.309 Å and c = 12.307 Å (Min et al., Crystals, 2023; COD 1568586). The relaxed volume is 2.8% smaller. In the measured cell, the relaxed fractional coordinates put every atom within 0.08 Å of its measured place."], "notes_on_the_results": {"notes": ["Relaxed TbInO₃: space group P6_3cm, 30 atoms in the primitive cell, 13.75 Å³ per atom, 7.77 g/cm³", "Neighbours: Tb1 and Tb2 have 7 O at 2.27 to 2.51 Å. In has 5 O at 2.06 to 2.12 Å [InO₅ trigonal bipyramid]. O1 and O2 have 3 In at 2.11 to 2.12 Å and 1 Tb at 2.41 to 2.51 Å. O3 and O4 have 1 In at 2.06 to 2.08 Å and 3 Tb at 2.27 to 2.38 Å. The shortest Tb–In distance is 3.48 Å, In–In 3.61 Å and Tb–Tb 3.61 Å.", "Formation energy: −2.750 eV per atom, from hcp Tb (space group P6_3/mmc, with weak ferromagnetic 5d moments in HSEsol), tetragonal In (space group I4/mmm) and O₂ molecules.", "Holding 4f in the core can leave false steps in formation energy against La and Lu, which keep it in the valence. We haven't measured them in HSEsol. A frozen 4f shell overstates the lanthanides' contraction. In our r²SCAN tests against measured cells, insulators' volumes were typically 2% too large with Pr or Nd and 1 to 2% too small with Dy to Tm, against 0.5% too large with Y, La or Lu. Tb's filled 4f level can really lie above the anions' bands, and narrow the gap greatly. Tb₂O₃'s measured optical gap is 3.8 eV (quoted by Gillen et al., arXiv:1208.0503), while in our test HSE06 gave 5.1 with that shell frozen.", "Magnetism: no moments. Tb's 4f moment is left out, since its 4f electrons are held in the core.", "r²SCAN had relaxed the crystal to 14.12 Å³ per atom.", "Band gap (HSEsol): 3.56 eV, indirect, from a point near k = (0.38, 0, 0) to Γ. The least direct gap is 3.83 eV, at Γ. On this structure r²SCAN's gap is 2.72 eV, and its least direct gap is 2.92 eV. Here k is in the reciprocal axes of the conventional cell."]}, "run_times": {"this_calculation": ["The learned potential PET-OMat, first guess at the structure, which DFT may not use (30 atoms): 9 s on 4 vCPUs (AMD EPYC).", "Our DFT code, r²SCAN single point, 4 runs (30 atoms): from 14 s (18 k-points) to 27 s (108 k-points) on 4 vCPUs (AMD EPYC), summing to 91 s.", "Our DFT code, r²SCAN relaxation (30 atoms, 32 k-points, 5 steps): 8 s on 16 vCPUs (AMD EPYC).", "Our DFT code, HSEsol relaxation (30 atoms, 18 k-points, 7 steps): 9.3 min on 16 vCPUs (AMD EPYC).", "Our DFT code, r²SCAN single point with band energies (30 atoms, 32 k-points, bands at 40 k-points): 15 s on 16 vCPUs (AMD EPYC).", "Our DFT code, r²SCAN single point with band energies (30 atoms, 32 k-points, bands at 13 k-points): 22 s on 4 vCPUs (AMD EPYC).", "Our DFT code, HSEsol single point with band energies (30 atoms, 32 k-points, bands at 1 k-point): 2.0 min on 16 vCPUs (AMD EPYC).", "Together these used 3.2 vCPU-hours."]}}